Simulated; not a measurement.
{"formula": "CeSn3", "space_group": "Pm-3m", "property": "the thermal expansion, the Grüneisen parameter, and the volume and bulk modulus when warm", "method": {"name": "quasi-harmonic phonons, starting from the crystal as relaxed in r²SCAN", "program": "The DFT code; the learned potential PET-OMat", "settings": {"functional": "r2SCAN", "axes": false}, "run_in": "r²SCAN", "by_quantity": ["bulk modulus: r²SCAN, Reuss's bound at 300 K", "Grüneisen parameter, linear thermal expansion: r²SCAN, quasi-harmonic to first order, at 300 K", "heat capacity: r²SCAN, quasi-harmonic to first order, at constant pressure, with the electrons' part, if any, at 300 K"], "in_general": "Phonons at a few wavevectors are calculated with the crystal pulled and pushed, after relaxing it in the chosen functional. Grüneisen's relation gives the expansion, at the volume of 0 K. Further anharmonicity and magnetic disorder are left out. For 50 simple crystals at 300 K, PBEsol and r²SCAN were typically 5–10% off measurement, and one time in ten a quarter off (Adachi, 2009; Corruccini and Gniewek, 1961; others). The DFT code gives the forces and stresses. Our own scripts take the compliance and the phonons by finite differences, and sum over the modes. Learned potentials, on structures that they relaxed, usually guide the choice of wavevectors and swelling.", "caveats": ["Learned potentials only chose its wavevectors and screened its stability.", "Here the full approximation takes each frequency as a straight line in the strain. In our test on seven cubic crystals, a fifth to a third of its rise over the first-order value came from that simplification.", "This first-order formula was chosen here over the full quasi-harmonic one because it matched measured expansions better, and this crystal may have been among those compared."]}, "structure": {"cell": {"a": 4.737}, "sites": [["Ce", "1a", 0, 0, 0], ["Sn", "3c", 0, 0.5, 0.5]], "relaxed_in": "r²SCAN", "starting_structure": "a measured one from the Crystallography Open Database"}, "values": {"mean_linear_thermal_expansion_at_300_K_by_r²SCAN_in_10⁻⁶/K": 18.5, "mean_linear_thermal_expansion_from_300_to_1000_K_by_r²SCAN_in_10⁻⁶/K": null, "mean_Grüneisen_parameter_at_300_K_by_r²SCAN": 2.01, "thermal_pressure_coefficient_at_300_K_by_r²SCAN_in_MPa/K": 3.15, "Reuss_bulk_modulus_at_300_K_by_r²SCAN_in_GPa": "53.7 (and 57.4 at 0 K without vibrations)", "heat_capacity_at_constant_pressure_at_300_K_by_r²SCAN_in_J/(K·mol_of_atoms)": 26.0, "volume_at_300_K_with_vibrations_by_r²SCAN_in_Å³_per_atom": "27.03 (and 26.57 without them)", "mean_linear_thermal_expansion_at_300_K_in_the_full_quasi-harmonic_approximation_by_r²SCAN_in_10⁻⁶/K": 21.0, "share_of_the_positive_part_of_the_expansion_at_300_K_that_modes_with_a_negative_Grüneisen_parameter_cancel_by_r²SCAN_in_%": 0}, "notes_on_the_results": {"notes": ["Thermal expansion, quasi-harmonic to first order, in the DFT code with r²SCAN. The phonons are frozen waves at one special wavevector, in a supercell of 16 atoms, with the crystal pulled and pushed by up to 0.8%. The wavevectors were chosen by the learned potential PET-OMat, which gives 17.6 × 10⁻⁶/K for the mean coefficient, on a structure that the potential relaxed and DFT didn't. In our tests such a set typically missed a denser one's mean coefficient by 1%, and one time in ten by 4%.", "At 300 K the mean linear coefficient is 18.5 × 10⁻⁶/K. The mean coefficient is 16.4 at 100 K, 18.2 at 200 K, 18.6 at 400 K, 18.7 at 500 K and 18.6 at 700 K. By 1000 K its mean length has changed by over 1.7%, beyond which this first-order theory isn't trusted. At face value, and if the crystal stays solid, it gives 18.5 at 1000 K, 18.4 at 1300 K and an average of 18.6 from 300 to 1000 K, which isn't counted as a result. The modes and the stiffness are kept as at 0 K, so a real crystal's coefficient usually rises further when hot.", "At 300 K the coefficient is the mean Grüneisen parameter, 2.01, times the heat capacity, 1.57 J/(K cm³), over three times the bulk modulus, 56.6 GPa by Reuss's bound, all at the volume that zero-point motion gives at 0 K. The first two multiply to the thermal pressure coefficient, by which the pressure rises at fixed volume: 3.15 MPa/K. The full quasi-harmonic approximation, which lets the crystal soften as it swells, gives 21.0 × 10⁻⁶/K, which is no surer. Here the full approximation takes each frequency as a straight line in the strain. In our test on seven cubic crystals, a fifth to a third of its rise over the first-order value came from that simplification.", "The lowest third of the modes, at 56 cm⁻¹ on average and with 74% of their kinetic energy on Sn, have a Grüneisen parameter of 2.13, and add 6.5 × 10⁻⁶/K to the mean coefficient. For the middle third (94 cm⁻¹, 75% on Sn) those are 2.16 and 6.5, and for the highest (121 cm⁻¹, 76% on Sn) 1.93 and 5.7. In our test, a finer set of wavevectors typically moved such a parameter by under 0.1, but by up to 0.4, and a frequency by up to 6%. The electrons add −0.1 × 10⁻⁶/K to the mean coefficient. No mode at these wavevectors has a negative Grüneisen parameter.", "Zero-point motion changes the static crystal's volume by +0.36%, and warming to 300 K by a further +1.38%, which makes 27.03 Å³ per atom. That takes the bulk modulus from the static crystal's 57.4 GPa to 53.7. The heat capacity at 300 K is 25.1 J/(K·mol of atoms) at constant volume, and 26.0 at constant pressure. Of each, 0.6 is the electrons'.", "The calculated modes' frequencies follow, in cm⁻¹ at the volume of 0 K, with each one's Grüneisen parameter under an even pressure in brackets. At q = (1/4, 1/4, 1/4): 45 (1.76), 46 (1.85), 65 (2.56), 67 (2.33), 86 (3.15), 93 (2.30), 95 (1.49), 102 (1.70), 103 (1.69), 103 (2.33), 138 (1.85), 139 (1.85). Here q is in the reciprocal axes of the conventional cell.", "In DFT the crystal is stable at the wavevectors that were calculated, near the volume that zero-point motion gives it, and hasn't been tested elsewhere. The electrons are smeared by 0.25 eV, which can hide an instability that comes from states near the Fermi level. The crystal is stable throughout the zone in the learned potential PET-OMat, on a structure that the potential relaxed and DFT didn't. Left out are defects, melting and other changes of phase, and any anharmonicity beyond the modes' shift with strain. The spins keep their order at 0 K, so what its loss does to the volume, which makes Invar and other magnets shrink, is left out too. Ce keeps one valence at every temperature here, though in some real metals that changes, and the volume with it. Where Ce's does, it adds to the expansion."], "on_the_method": {"caveats": ["The wavevectors were chosen by the learned potential PET-OMat, which gives 17.6 × 10⁻⁶/K for the mean coefficient, on a structure that the potential relaxed and DFT didn't. In our tests such a set typically missed a denser one's mean coefficient by 1%, and one time in ten by 4%.", "For the middle third (94 cm⁻¹, 75% on Sn) those are 2.16 and 6.5, and for the highest (121 cm⁻¹, 76% on Sn) 1.93 and 5.7. In our test, a finer set of wavevectors typically moved such a parameter by under 0.1, but by up to 0.4, and a frequency by up to 6%."]}}, "run_times": {"this_calculation": ["The learned potential PET-OMat, relaxation, and quasi-harmonic phonons in supercells (4-atom unit cell): 21 s on 4 vCPUs (Intel Xeon).", "r²SCAN single point, 8 runs (4 atoms, 1,296 k-points, spin-polarised): 3.1 to 6.7 min each on 4 vCPUs (Intel Xeon), summing to 38 min.", "r²SCAN single point, 8 runs (16 atoms, 75 k-points, spin-polarised): 3.9 to 10 min each on 16 vCPUs, summing to 52 min.", "Together these used 16 vCPU-hours."]}}